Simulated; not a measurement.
{"formula": "In2O3", "space_group": "Pbcn", "property": "point defect", "of": {"defect": "V on In's site"}, "method": {"name": "HSE06 supercell at one k-point, with the atoms held where r²SCAN left them after a search in PBEsol, and corrected for its size", "program": "VASP 6.6.1, with our DFT code for the band gap and the permittivities, and pydefect 0.10.1 for the correction", "known_error": "Twelve levels of V to Ni in five semiconductors, none an oxide or halide, lay 0.2 eV too near the valence band on average and up to 0.75."}, "notes": ["Charges from +2 to 0 were calculated, in a supercell of 80 atoms whose images lie 11.0 Å apart. There, at one mean-value k-point, away from Γ, VASP relaxed 14 defect structures with PBEsol, and then, with r²SCAN, the best at each charge that the defect held. A relaxation stops, often at its first step in the second functional, once it is predicted to gain under 4 meV more in the first or 8 meV in the second, and that gain is counted. One that runs out of steps may have up to 50 meV left. The size correction (after Kumagai and Oba) uses a static permittivity of 12.1 to 15.0 by axis.", "Where V has a partly filled d or f shell, its levels are less sure, since its structures and spins come from semilocal functionals, and a hybrid too can misplace such a shell.", "Only the nearest neighbours are listed, so longer bonds may be left out.", "The remaining notes are on the crystal's structure and ground state.", "The gap of an oxide of Zn, Cd, In or tetravalent Sn in r²SCAN is often half the real one."], "caution": "Some of these results are doubtful; see the notes after them.", "structure": {"cell": {"a": 7.974, "b": 5.516, "c": 5.611}, "sites": [["In", "8d", 0.1146, 0.2475, 0.0288], ["O", "4c", 0, 0.9573, 0.25], ["O", "8d", 0.1508, 0.3903, 0.3955]], "relaxed_in": "r²SCAN", "starting_structure": "a calculated one from the Materials Project"}, "values": {"host_band_gap_eV": 2.48, "stable_charges": [2, 1, 0], "further_charges_may_be_stable": true, "transition_levels": [{"charges": "+2/+1", "above_valence_band_eV": 1.5, "below_conduction_band_eV": 0.97}, {"charges": "+1/0", "above_valence_band_eV": null, "below_conduction_band_eV": null}]}, "ground_state": {"method": "r²SCAN", "program": "our DFT code", "energy_above_hull_meV_per_atom": 39, "magnetic_order": "none"}, "notes_on_the_results": {"notes": ["VASP then ran HSE06 on three of the defect's structures and on the perfect cell, with the atoms held. Those are the states that were stable in r²SCAN or might become so, with any other spin that lay lowest in PBEsol but that neither of the two could hold, and the hybrid hasn't tested any other charge. The valence-band top is the perfect cell's highest level, moved by r²SCAN's step from its k-point to the true top, and the gap of 2.5 eV is HSE06's by our DFT code.", "As the Fermi level rises through the gap, the defect's charge goes from +2 to +1, then 0. (+2/+1) lies 1.50 eV above the valence-band top and 0.97 eV below the conduction-band bottom. (+1/0) isn't settled: at a charge of 0, a further electron may well be held like the one before it, but this method can't show by how much. It isn't known whether the defect can turn negative.", "Counting from the valence-band top, the study from r²SCAN's energies, in the same gap, has (+2/+1) at 1.83 eV; (+1/0) not settled. That study's energy at a charge of +1 isn't plain r²SCAN's, whose self-interaction tends to spread a carrier. The trapped electron's energy is taken from its orbital, as calculated in the same structure without that carrier.", "At a charge of +2, it has 6 O at 1.77 to 2.22 Å, where In had 6 O at 2.14 to 2.30 Å. At a charge of +1, with one unpaired electron and 91% of the atoms' spin on one V, it has 6 O at 1.82 to 2.22 Å, where In had 6 O at 2.14 to 2.30 Å.", "At a charge of +2, HSE06 leaves a force of 0.8 eV/Å, net of any in the perfect cell, on an atom, so that state might gain up to some tenths of an eV by relaxing. With self-interaction taken out, the study in r²SCAN traps an electron 0.65 eV from the conduction-band bottom, at a charge of +1. Methods can differ by half an eV or more on such a carrier, even on one structure.", "HSE06 often makes so wide a gap too narrow, by a few tenths of an eV or, in the widest, by over 2 eV, so levels may lie further from one edge or both than is given, and one just inside the true gap may be missed.", "The remaining notes are on the crystal's structure and ground state.", "The crystal lies 39 meV per atom above another structure of this formula, a measured one (COD 2310009) in space group Ia-3."]}, "run_times": {"this_property": ["Our DFT code, r²SCAN single point (20 atoms, 36 k-points): 10 s on 4 vCPUs (AMD EPYC).", "Our DFT code, HSE06 single point with band energies (20 atoms, 32 k-points, bands at 2 k-points): 2.6 min on 16 vCPUs (Intel Xeon).", "Our DFT code, r²SCAN single point with band energies (20 atoms, 90 k-points, bands at 4 k-points): 10 s on 4 vCPUs (AMD EPYC).", "Our DFT code, r²SCAN DFPT Γ-point phonons, permittivity and Born charges with their ground state (20 atoms, 72 k-points, further k-points of its own for the field's response): 2.3 min on 16 vCPUs (AMD EPYC).", "pydefect, finite-size charge corrections, 18 runs: 2 to 4 s each on 4 vCPUs, summing to 40 s.", "Its runs, timed or not, include those on the perfect crystal, and the semilocal search for the defect's structures."]}}